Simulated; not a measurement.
{"formula": "ZnAu2(CN)8·8H2O", "space_group": "P-1", "property": "Seebeck coefficient against doping and temperature", "of": {"carriers": "holes"}, "method": {"name": "Boltzmann equation at a constant relaxation time, on r²SCAN's bands with spin–orbit coupling and without rVV10", "program": "The DFT code and BoltzTraP2 26.3.1", "known_error": "In our only tests with gaps over 1 eV in r²SCAN, on three oxides and TiCoSb, whose gaps reach 2.2 eV, it fell short of all 14 measured coefficients, typically by a third. Our checks add no k-points between the lines that a note describes, so a value can occasionally be off by several times what they show, above all where many bands cross near an edge, as in a supercell."}, "notes": ["Each mass is that of one parabolic band with as many holes and the same conductivity or Seebeck coefficient.", "While one sign of carrier conducts, the coefficient depends on how the relaxation time changes with energy, and not on its length. The second set of values has scattering in proportion to the density of states, which in doped crystals missed measurements by more, nearly always falling short, and sometimes had the wrong sign.", "The highest power factor is sought among the dopings of 10¹⁷ to 10²¹ per cm³ that give the coefficient the carriers' own sign, and leave the Fermi level within 0.5 eV of the gap.", "Doping only moves the Fermi level in the static crystal's bands, which is crude at 10²¹ per cm³. Phonon drag and polarons are left out, and whether the crystal can be so doped or so heated isn't calculated.", "The remaining notes are on the crystal's structure and ground state.", "In our tests on compounds of Rh, Ir, Pd, Pt or Au with oxygen or a halogen, the gap in r²SCAN+rVV10 was typically 30 to 50% narrower than HSE06's, which may itself be too wide."], "caution": "Some of these results are doubtful; see the notes after them.", "structure": {"cell": {"a": 6.369, "b": 8.289, "c": 10.159, "alpha": 93.61, "beta": 104.9, "gamma": 99.47}, "sites": [["Zn", "1a", 0, 0, 0], ["Au", "1f", 0.5, 0, 0.5], ["Au", "1g", 0, 0.5, 0.5], ["C", "2i", 0.01, 0.4241, 0.6832], ["C", "2i", 0.0967, 0.7309, 0.5893], ["C", "2i", 0.3233, 0.0063, 0.3081], ["C", "2i", 0.4531, 0.2246, 0.5519], ["O", "2i", 0.0151, 0.2547, 0.0304], ["O", "2i", 0.2613, 0.0285, 0.9123], ["O", "2i", 0.3974, 0.4476, 0.163], ["O", "2i", 0.4154, 0.7034, 0.0027], ["N", "2i", 0.0215, 0.3826, 0.7906], ["N", "2i", 0.1523, 0.8645, 0.642], ["N", "2i", 0.2242, 0.0099, 0.1966], ["N", "2i", 0.4291, 0.3553, 0.5834], ["H", "2i", 0.0195, 0.3016, 0.9439], ["H", "2i", 0.1461, 0.3202, 0.0986], ["H", "2i", 0.2307, -0.0051, 0.8148], ["H", "2i", 0.2672, 0.7299, 0.9752], ["H", "2i", 0.3834, 0.1248, 0.9384], ["H", "2i", 0.4051, 0.6181, 0.0651], ["H", "2i", 0.4702, 0.4932, 0.2576], ["H", "2i", 0.4975, 0.3906, 0.1259]], "relaxed_in": "r²SCAN+rVV10", "starting_structure": "a measured one from the Crystallography Open Database"}, "values": {"net_doping_per_cm3": [1e+18, 1e+19, 1e+20, 1e+21], "seebeck_coefficient_microvolt_per_K": {"300 K": [714, 515, 315, 95], "600 K": [715, 516, 316, 95], "900 K": [719, 521, 321, 103]}, "seebeck_coefficient_with_scattering_by_density_of_states_microvolt_per_K": {"300 K": [719, 520, 320, 99], "600 K": [717, 518, 318, 97], "900 K": [721, 523, 323, 105]}, "seebeck_coefficient_by_axis_microvolt_per_K": {"best conducting": {"300 K": [716, 517, 317, 97], "600 K": [716, 517, 317, 96], "900 K": [716, 518, 317, 97]}, "second": {"300 K": [691, 493, 293, 79], "600 K": [706, 508, 308, 89], "900 K": [713, 514, 314, 97]}, "third": {"300 K": [696, 497, 297, 82], "600 K": [779, 581, 384, 216], "900 K": [1131, 933, 738, 570]}}, "conductivity_over_relaxation_time_1e18_per_ohm_m_s": {"300 K": [0.00075, 0.0075, 0.074, 0.59], "600 K": [0.00042, 0.0042, 0.041, 0.32], "900 K": [0.00029, 0.0029, 0.029, 0.22]}, "conductivity_over_relaxation_time_by_axis_1e18_per_ohm_m_s": {"best conducting": {"300 K": [0.002, 0.02, 0.2, 1.6], "600 K": [0.0012, 0.012, 0.11, 0.89], "900 K": [0.0008, 0.008, 0.078, 0.61]}, "second": {"300 K": [0.00021, 0.0021, 0.02, 0.14], "600 K": [0.00011, 0.0011, 0.01, 0.076], "900 K": [7e-05, 0.0007, 0.0069, 0.052]}, "third": {"300 K": [5.7e-06, 5.6e-05, 0.00055, 0.0039], "600 K": [3.2e-06, 3.2e-05, 0.00031, 0.0025], "900 K": [6.9e-06, 6.9e-05, 0.0007, 0.0082]}}, "fermi_level_below_the_valence_band_top_eV": {"300 K": [-0.19, -0.13, -0.07, 0.0], "600 K": [-0.4, -0.28, -0.16, -0.02], "900 K": [-0.61, -0.43, -0.25, -0.05]}, "conductivity_mass_in_electron_masses": {"300 K": [37, 37, 38, 47], "600 K": [66, 67, 68, 87], "900 K": [96, 97, 99, 130]}, "seebeck_mass_in_electron_masses": {"300 K": [5.5, 5.5, 5.3, 3.4], "600 K": [2.8, 2.8, 2.7, 1.7], "900 K": [1.9, 1.9, 1.9, 1.2]}, "highest_power_factor_over_relaxation_time_1e10_W_per_m_K2_s": {"300 K": 1.0, "600 K": 0.56, "900 K": 0.4}, "doping_at_that_power_factor_per_cm3": {"300 K": 4e+20, "600 K": 3e+20, "900 K": 4e+20}, "seebeck_coefficient_at_that_power_factor_microvolt_per_K": {"300 K": 200, "600 K": 205, "900 K": 206}, "gap_of_these_bands_eV": 4.0}, "ground_state": {"method": "r²SCAN+rVV10", "program": "dft", "energy_above_hull_meV_per_atom": 298, "magnetic_order": "none"}, "notes_on_the_results": {"notes": ["The holes are so heavy that they may hop rather than move in bands, which the calculation assumes.", "The bands have a gap of 4.00 eV, against a gap of 3.99 eV without spin–orbit coupling.", "Within 0.3 eV of their top, the valence bands have maxima at the zone-boundary point k = (−0.5, 0.5, 0.5) (one valley). Here k is in the reciprocal axes of the conventional cell. Valleys with a barrier of under 15 meV between them count as one. Where two bands cross, the interpolation can make the crossing look like a valley.", "The sums count the calculated bands' states within 1.2 eV of the band edges, with BoltzTraP2's limit on the Fermi function's argument (fd._FD_XMAX) set to 60. For the second set, our script finds the mean squared velocity at each energy in bins of 0.005 meV, on up to eight randomly shifted k-meshes.", "BoltzTraP2 interpolated the bands from 338 k-points that symmetry leaves distinct, and misses further points near the edges by about 1 meV. The crystal's lattice planes lie up to 9.8 Å apart, so each k-point near a band edge was put on a line of 12 across the zone, at right angles to those planes. As a check, the sums were repeated with lines of half as many, and with a Fourier series that is smoother from one line to the next, each time with other random shifts. That changes the given tables of Seebeck coefficients and conductivities by 2% or less, with a coefficient's size taken as at least 86 μV/K and at most 500.", "The values without an axis are for grains of all orientations side by side. In so low a symmetry the axes are the conductivity's principal ones, which are found anew at each doping and temperature. It can conduct under 5% as well along the third as it does at best, so the coefficient there is of little use.", "The remaining notes are on the crystal's structure and ground state.", "Its volume ends 6% smaller than in the measured structure from which it began. The calculation leaves out thermal and zero-point expansion."]}, "run_times": {"this_property": ["r²SCAN single point, 2 runs (43 atoms): 9 s (24 k-points) and 25 s (90 k-points) on 16 vCPUs (AMD EPYC).", "r²SCAN single point with band energies, 3 runs (43 atoms, 24 k-points): from 15 s (bands at 30 k-points) to 24 s (bands at 62 k-points) on 16 vCPUs (AMD EPYC), summing to 63 s.", "r²SCAN+SOC single point with band energies, 2 runs (43 atoms, 24 k-points): 66 s (bands at 46 k-points) and 2.1 min (bands at 113 k-points) on 16 vCPUs (Intel Xeon).", "r²SCAN+SOC single point with band energies, 2 runs (43 atoms, 24 k-points): 2.6 min (bands at 113 k-points) and 3.4 min (bands at 112 k-points) on 16 vCPUs (Intel Xeon).", "BoltzTraP2, band interpolation and Boltzmann transport, 3 runs (43 atoms, 13 bands): from 12 s (170 irreducible k-points) to 17 s (338 irreducible k-points) on 4 vCPUs (AMD EPYC), summing to 44 s.", "BoltzTraP2, band interpolation and search for valleys (43 atoms, 13 bands, 119 irreducible k-points): 2 s on 4 vCPUs (AMD EPYC).", "Together these used 3.0 vCPU-hours."]}}